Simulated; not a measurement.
{"formula": "Sr3(SeO3)2I2", "space_group": "C2", "property": "relaxed structure and formation energy", "method": {"name": "r²SCAN", "program": "dft", "known_error": "On oxides and halides in our tests, it missed measured formation enthalpies by 0.07 eV per atom and volumes by 1% on average. Its competing phases and elements may have used any of our builds. Put on one zero, their energies agreed within 0.13 meV per atom in nine of ten, but about one magnetic run in fifty ended in another state."}, "notes": ["A learned potential took the relaxation's first steps, and DFT finished it. No distortion of lower symmetry was looked for, except any that an order of spins or orbitals brings, so the crystal may be unstable against one.", "The values with spin–orbit coupling rest on a further run, with no atom moved. All the others leave it out.", "The hull is built from a list of measured and predicted phases of these elements, in the same method. Most of those were relaxed by a learned potential and then loosely by DFT, which in a few left the potential's cell as it was.", "A label such as Sr1 counts that element's sites, in the structure's order.", "Our list of phases has no other structure of this formula, so none was compared.", "The gap in r²SCAN is typically 20 to 30% too narrow, by our tests.", "With spin–orbit coupling a gap in r²SCAN is usually too narrow, so it needn't be nearer the real one than the gap without."], "structure": {"cell": {"a": 13.251, "b": 5.703, "c": 7.424, "beta": 94.01}, "sites": [["Sr", "2a", 0, 0, 0], ["Sr", "4c", 0.2114, 0.5476, 0.1864], ["Se", "4c", 0.0959, 0.5458, 0.7633], ["I", "4c", 0.1445, 0.0592, 0.3994], ["O", "4c", 0.0247, 0.5938, 0.1939], ["O", "4c", 0.1328, 0.3082, 0.8966], ["O", "4c", 0.153, 0.7674, 0.895]], "relaxed_in": "r²SCAN", "before_relaxation": {"source": "a guess, made by putting other elements into another crystal's structure, and relaxing or resizing it with learned potentials", "space_group": "C2", "cell": {"a": 13.209, "b": 5.693, "c": 7.409, "beta": 94.03}, "sites": [["Sr", "2a", 0, 0, 0], ["Sr", "4c", 0.2117, 0.5483, 0.1876], ["Se", "4c", 0.0958, 0.5458, 0.762], ["I", "4c", 0.1442, 0.0594, 0.3986], ["O", "4c", 0.025, 0.5939, 0.1935], ["O", "4c", 0.1333, 0.3085, 0.8963], ["O", "4c", 0.1528, 0.7677, 0.8949]]}}, "values": {"formation_energy_eV_per_atom": -2.06, "energy_above_hull_meV_per_atom": 0, "cohesive_energy_eV_per_atom": 4.37, "band_gap_eV": 4.44, "gap_is_direct": false, "least_direct_gap_eV": 4.59, "density_g_per_cm3": 4.57, "volume_Å3_per_atom": 21.53, "magnetic_order": "none", "formation_energy_with_spin_orbit_eV_per_atom": -2.055, "band_gap_with_spin_orbit_eV": 4.31, "least_direct_gap_with_spin_orbit_eV": 4.46, "dimensions_of_bonding": 3, "is_polar": true, "nearest_neighbours_Å": {"Se–O": 1.67, "Sr–O": 2.49, "Sr–I": 3.35}, "neighbours": {"Sr1": "6 O (2 at 2.59, 2 at 2.64 and 2 at 2.74 Å) and 2 I at 3.43 Å", "Sr2": "5 O at 2.49 to 2.70 Å and 3 I (1 at 3.35, 1 at 3.46 and 1 at 3.50 Å) [SrO₅I₃ square antiprism]", "Se": "3 O (1 at 1.67, 1 at 1.73 and 1 at 1.74 Å) [SeO₃ trigonal pyramid]", "I": "4 Sr at 3.35 to 3.50 Å", "O1": "1 Se at 1.67 Å and 2 Sr at 2.49 and 2.74 Å", "O2 and O3": "1 Se at 1.73 to 1.74 Å and 3 Sr at 2.51 to 2.70 Å"}, "shortest_distances_of_other_pairs_Å": {"Sr–Se": 3.4, "Sr–Sr": 3.99}, "lowest_mixture_of_other_formulas": [{"formula": "SrSeO3", "space_group": "P2_1/m", "share_of_atoms": 0.769, "formation_energy_eV_per_atom": -2.052, "structure_is_from": "the Materials Project"}, {"formula": "SrI2", "space_group": "Pnma", "share_of_atoms": 0.231, "formation_energy_eV_per_atom": -1.956, "structure_is_from": "the Materials Project"}], "energy_above_that_mixture_meV_per_atom": -30}, "notes_on_the_results": {"notes": ["Through its 2 I and 6 O, Sr1 shares faces with 2 Sr, edges with 4 Sr and 2 Se, and corners with 2 Sr and 2 Se. Through its 3 I and 5 O, Sr2 shares a face with 1 Sr, edges with 6 Sr and 1 Se, and corners with 3 Sr and 3 Se. Through its 3 O, Se shares edges with 2 Sr, and corners with 4 Sr.", "The formation energy is relative to fcc Sr (ferromagnetic in r²SCAN, unlike the real metal; the moments lower that metal by about 8 meV per Sr atom), trigonal Se, solid I₂ and O₂ molecules.", "The relaxed crystal is itself among the listed phases, one built by analogy with a form of Sr₃Se₂Cl₂O₆.", "No moments survive from a start with parallel spins.", "The band gap is indirect, from Γ to a point near k = (1, 0.31, −0.49). The least direct gap lies at a point near k = (0, 0.26, 0). Here k is in the reciprocal axes of the conventional cell."]}, "run_times": {"relaxation_and_ground_state": ["The learned potential PET-MAD, first guess at the structure, which DFT may not use (13 atoms): 15 s on 4 vCPUs (AMD EPYC).", "r²SCAN single point, 2 runs (13 atoms): 8 s (24 k-points) and 24 s (36 k-points, spin-polarised) on 4 vCPUs (Intel Xeon).", "r²SCAN single point (13 atoms, 162 k-points): 13 s on 16 vCPUs (AMD EPYC).", "r²SCAN relaxation (13 atoms, 36 k-points, 5 steps): 16 s on 16 vCPUs (Intel Xeon).", "r²SCAN single point with band energies (13 atoms, 36 k-points, bands at 89 k-points): 13 s on 16 vCPUs (AMD EPYC).", "r²SCAN single point with band energies, 2 runs (13 atoms, 36 k-points): 25 s (bands at 29 k-points) and 28 s (bands at 30 k-points) on 4 vCPUs (Intel Xeon).", "r²SCAN+SOC single point with band energies, 2 runs (13 atoms, 24 k-points): 14 s (with a search for the band edges over many further k-points) and 15 s (bands at 14 k-points) on 16 vCPUs.", "Together these used 26 vCPU-minutes."]}}